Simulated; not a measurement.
{"formula": "Ba2Te2S5", "space_group": "P-1", "property": "refractive index and optical absorption", "method": {"name": "r²SCAN+rVV10 by independent particles, moved to HSE06's gap, without excitons, local fields, phonons or spin–orbit coupling", "program": "dft", "known_error": "In our tests on 54 crystals with direct gaps over 1.2 eV, it missed the refractive index measured below the gap by 3% on average, while Abbe numbers were about a quarter too high, and absorption near the edge was often only half the measured."}, "notes": ["Local fields, which are strong in a molecule or a molecular ion, would lower the index most along its bonds, and can halve the birefringence. If p, d or f levels of Te form a band edge, spin–orbit coupling mixes them, which can brighten a weak or forbidden transition, though not one that parity forbids, and can shrink the spread between polarisations.", "The onsets share the error of HSE06's gap. In our tests on 150 semiconductors to which it gave 1 to 4 eV, HSE06 missed the measured gap by 0.3 eV on average, and was up to about 1 eV too narrow in ionic ones.", "Coordinates of k are in the reciprocal axes of the conventional cell.", "The remaining notes are on the crystal's structure and ground state.", "Without spin–orbit coupling, a narrow gap in r²SCAN+rVV10 of a compound of Sb, Te, Hg or Tl can be too wide as well as too narrow."], "values": {"refractive_index_at_long_wavelengths": 2.87, "electronic_permittivity": 8.73, "refractive_index_at_589_nm": 2.35, "refractive_index_at_589_nm_by_polarisation": {"at 34° from c": 1.67, "at 40° from b": 2.33, "at 18° from a": 3.05}, "birefringence_at_long_wavelengths": 1.622, "birefringence_at_589_nm": 1.384, "abbe_number": null, "onset_of_direct_absorption_at_1_per_μm_eV": 1.35, "onset_above_band_gap_eV": 0.21, "onset_of_direct_absorption_at_10_per_μm_eV": 1.49, "direct_absorption_at_589_nm_per_μm": 26, "efficiency_of_an_ideal_solar_cell_0.5_μm_thick_by_direct_absorption_percent": 26.7}, "structure": {"cell": {"a": 5.632, "b": 6.392, "c": 8.345, "alpha": 68.1, "beta": 76.78, "gamma": 87.16}, "sites": [["Ba", "2i", 0.3455, 0.6521, 0.2206], ["Te", "2i", 0.2084, 0.9063, 0.7143], ["S", "1a", 0, 0, 0], ["S", "2i", 0.1877, 0.5847, 0.6336], ["S", "2i", 0.4119, 0.162, 0.1954]], "relaxed_in": "r²SCAN+rVV10", "starting_structure": "a calculated one from the Alexandria database"}, "ground_state": {"method": "r²SCAN+rVV10", "program": "dft", "energy_above_hull_meV_per_atom": 82, "magnetic_order": "none"}, "notes_on_the_results": {"notes": ["Every transition is moved up by 0.39 eV, which makes the least direct gap 1.35 eV, as in HSE06. The band gap in HSE06 is 1.14 eV, and without phonons nothing is absorbed between the two.", "The transition across r²SCAN+rVV10's least direct gap, at a point near k = (−0.4, 0.49, 0.32), is weak: its Kane energy 2|p|²/m is 0.53 eV, as a mean over polarisations. The first transition at that point whose mean Kane energy is 1 eV or more lies 1.85 eV higher.", "Some polarisation reaches 1 per μm at 1.35 eV, and at 2.16 eV all of them do, a spread of 0.80 eV. The first polarisation lies at 32° from c and the last at 49° from b, 75° apart.", "Up to 8 eV, the mean ε₂, smoothed by 0.1 eV, has peaks of 11 at 1.7 eV, 7.7 at 4.0 eV and 6.3 at 7.4 eV.", "Light of 589 nm lies above the direct gap, so the index there is the real part of a complex one, which we haven't tested and which can change fast with the wavelength. The mean index doesn't rise from 656 nm to 486, where it is 2.94 and 2.49, so it has no Abbe number.", "The mean indices, the absorption, its onsets and the efficiency are from n and k averaged over the three principal polarisations, whose permittivities are the eigenvalues of the complex tensor. The electronic permittivity is the mean of those eigenvalues in the static limit, and so needn't be the mean index squared. At 589 nm the three polarisations have indices of 1.69, 2.30 and 3.05, and coefficients 4πk/λ of 72, 1.6 and 3.5 per μm. The principal polarisations aren't all linear here, so their indices differ from those of linear ones, which give the birefringence. The onsets that are given for single polarisations are for linear ones, which needn't be these. Where the polarisations differ much, a real film or powder can be far from their mean, depending on its grains' size and orientation. Strong transitions at lower photon energies push at least one polarisation's ε₁ near or below zero there. Local fields and those transitions' lifetimes would move and weaken that resonance, so the values at this wavelength are only rough.", "Sunlight (AM1.5G) offers 42.9 mA/cm² above the band gap of 1.14 eV, of which a film 500 nm thick on a mirror, with no reflection at its front, absorbs 34.5 by direct transitions. With only the radiative loss of a perfect absorber with that gap, a film's efficiency would be 26.7%."]}, "run_times": {"this_property": ["HSE06 single point with band energies (9 atoms, 75 k-points, bands at 11 k-points): 26 s on 32 vCPUs (AMD EPYC).", "r²SCAN+rVV10 single point with independent-particle optics, 2 runs (9 atoms, 144 k-points): 19 s (1 k-point for the optics, 25 empty bands) and 2.5 min (58 empty bands, k·p interpolation between the k-points) on 16 vCPUs (AMD EPYC).", "Together these used 59 vCPU-minutes."]}}